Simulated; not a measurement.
{"formula": "C15H12Br2N2O3", "space_group": "Cc", "property": "point defect", "of": {"defect": "F on O's site", "site": ["O", "4a", 0.2174, 0.0884, 0.7067]}, "method": {"name": "r²SCAN+rVV10 supercell at one k-point, searched from several starting structures in PBEsol, relaxed in VASP, given its energies by single points in our DFT code, corrected for its size, and set against HSE06's band edges", "program": "VASP 6.6.1 for the supercells' structures, with our DFT code for their energies, our DFT code for the band edges and the permittivity, and pydefect 0.10.1 for the correction", "known_error": "Twenty donors' levels were 0.15 eV from measured ones on average, but the seven deeper than 0.1 eV were 0.4 off and the worst 1.4; formation energies were 0.5 eV off for Schottky and Frenkel pairs, nearly all in halides, and a like calculation of neutral oxygen vacancies was 0.8 eV off. All those tests but the oxygen vacancies' had VASP's energies for the supercells, and not our DFT code's. The cells weren't relaxed again in our DFT code, which would usually change the energies only slightly. A capture's relaxation and emission peak are more sensitive to that."}, "notes": ["The remaining notes are on the crystal's structure and ground state.", "In a crystal of molecules, the gap in r²SCAN+rVV10 was typically 35 to 45% narrower than by G₀W₀ in our tests."], "caution": "Some of these results are doubtful; see the notes after them.", "structure": {"cell": {"a": 10.434, "b": 12.882, "c": 10.793, "beta": 94.83}, "sites": [["C", "4a", 0, 0.0243, 0], ["C", "4a", 0.0058, 0.1066, 0.0832], ["C", "4a", 0.0199, 0.2746, 0.2472], ["C", "4a", 0.1499, 0.3526, 0.8026], ["C", "4a", 0.159, 0.2643, 0.7308], ["C", "4a", 0.1933, 0.3483, 0.928], ["C", "4a", 0.2112, 0.1715, 0.7798], ["C", "4a", 0.2455, 0.2587, 0.981], ["C", "4a", 0.2547, 0.1694, 0.9079], ["C", "4a", 0.3034, 0.0744, 0.9658], ["C", "4a", 0.3543, 0.1817, 0.3686], ["C", "4a", 0.3984, 0.3662, 0.3418], ["C", "4a", 0.4019, 0.2815, 0.4232], ["C", "4a", 0.4452, 0.4626, 0.3792], ["C", "4a", 0.4552, 0.297, 0.5466], ["H", "4a", 0.0137, 0.3508, 0.2901], ["H", "4a", 0.0397, 0.0499, 0.531], ["H", "4a", 0.0529, 0.0959, 0.1754], ["H", "4a", 0.1205, 0.2526, 0.2431], ["H", "4a", 0.1064, 0.4226, 0.7625], ["H", "4a", 0.2531, 0.0299, 0.7626], ["H", "4a", 0.2774, 0.2542, 0.079], ["H", "4a", 0.3309, 0.0746, 0.0657], ["H", "4a", 0.3582, 0.3538, 0.2472], ["H", "4a", 0.3728, 0.1059, 0.5396], ["H", "4a", 0.4383, 0.4732, 0.8143], ["H", "4a", 0.4701, 0.2827, 0.8007], ["O", "4a", 0.2174, 0.0884, 0.7067], ["O", "4a", 0.3208, 0.1724, 0.2569], ["O", "4a", 0.4569, 0.2148, 0.6253], ["N", "4a", 0.3088, 0.0072, 0.397], ["N", "4a", 0.349, 0.0981, 0.4467], ["Br", "4a", 0.0904, 0.2657, 0.5631], ["Br", "4a", 0.1716, 0.4679, 0.027]], "relaxed_in": "r²SCAN+rVV10", "starting_structure": "a measured one from the Crystallography Open Database"}, "values": {"host_band_gap_eV": 3.19, "stable_charges": [1, 0], "transition_levels": [{"charges": "+1/0", "above_valence_band_eV": 1.65, "below_conduction_band_eV": 1.54}], "formation_energy_with_fermi_level_at_valence_band_top_eV": {"+1": -0.05, "0": 1.6, "-1": 4.79}, "formation_energy_with_fermi_level_in_mid_gap_eV": 1.54, "growth_for_these_energies": {"chemical_potentials_from_elements_at_0_K_eV": {"F": -3.05, "O": -2.08}, "in_equilibrium_with": ["the phases into which the crystal would decompose, in its place", "elemental C", "solid CO₂ from the Materials Project", "solid H₂O from the Materials Project", "solid NH₄Br from the Materials Project", "solid (H₃O)F from the Materials Project"]}, "unpaired_electrons": {"+1": 0, "0": 1}, "capture_of_a_carrier": {"charge_before": 0, "captures": "hole", "zero_phonon_line_eV": 1.65, "relaxation_energy_eV": 0.3, "mean_phonon_energy_meV": 144, "huang_rhys_factor": null, "classical_barrier_to_nonradiative_capture_eV": null, "emission_peak_if_radiative_eV": 1.35, "emission_width_at_300_K_eV": 0.5}}, "ground_state": {"method": "r²SCAN+rVV10", "program": "our DFT code", "energy_above_hull_meV_per_atom": 325, "magnetic_order": "none"}, "notes_on_the_results": {"notes": ["Charges from +1 to −1 were calculated, in a supercell of 136 atoms whose images lie 10.4 Å apart. There, at one mean-value k-point, away from Γ, VASP relaxed twelve defect structures with PBEsol, and then, with r²SCAN+rVV10, the best at each charge that the defect held. A relaxation stops, often at its first step in the second functional, once it is predicted to gain under 4 meV more in the first or 8 meV in the second, and that gain is counted. One that runs out of steps may have up to 50 meV left. The size correction (after Kumagai and Oba) uses a static permittivity of 3.3 to 4.9 by axis. Of three sites it is on the one that is lowest at a charge of +1, by 0.23 and 2.46 eV in PBEsol. Its other charges were started only there, and on another site its levels may differ.", "Aligned by the mean electrostatic potential, HSE06's valence-band top lies 0.37 eV below r²SCAN+rVV10's, and its conduction-band bottom 0.36 eV above r²SCAN+rVV10's, whose gap is 2.45 eV with the supercell's settings. Unless it is said below, a deep level stays put while those edges move, so its depth changes by that edge's shift.", "The formation energies and levels are from single points in our DFT code with r²SCAN+rVV10, at the same k-point, on the structures that VASP relaxed: the perfect cell's and the defect's at charges of +1, 0 and −1. The elements' energies are our DFT code's too, as the chemical potentials are. The structures, the spins, the orbitals that decide which states count and the relaxation that follows a capture are VASP's. So are r²SCAN's own gap and band edges above, and the energy by which the perfect crystal traps a carrier, which therefore compares only roughly with the energies here.", "No negative state was found to be stable in the gap (though the crossing (0/−1) lies only 0.01 eV inside the conduction band).", "At a charge of +1, it has 1 C at 1.36 Å, where O had 1 H at 1.02 Å and 1 C at 1.33 Å (of which 1 H is now 1.93 Å away), and one H atom has moved 0.9 Å away from the defect's site. At a charge of 0, with one unpaired electron and 64% of the atoms' spin on four C and one N, it has 1 C at 1.37 Å, where O had 1 H at 1.02 Å and 1 C at 1.33 Å (of which 1 H is now 1.97 Å away), and one H atom has moved 0.8 Å away from the defect's site.", "By these energies the crystal can't form from Br₂, H₂, N₂ and O₂ at 1000 K and 1 bar (−1.08 eV for Br, −0.71 eV for H, −1.03 eV for N and −1.10 eV for O), so, of the growths that its competing phases allow, the one that needs the least of those gases is taken, whether or not it is the best. These energies put the crystal 325 meV per atom above its competing phases of other formulas, so it is taken as level with them, which narrows the chemical potentials' range or fixes them.", "At a charge of 0 the defect can capture a hole from the valence-band top, which frees 1.65 eV. The atoms then move, by 3.4 amu^½ Å in mass-weighted distance, and give 0.30 eV to phonons, so the emission peaks at 1.35 eV. Of that relaxation, 0.08 eV is the correction for the cell's size, mostly for the ions' polarisation beyond it. The motion and its forces are only those within the cell. By the forces that set off that motion, the phonons' mean energy is 144 meV. That makes the band 0.49 eV wide at half its height in the cold, and 0.50 eV at 300 K. The classical barrier to capture and the Huang–Rhys factor are too sensitive to the small forces that were left on the initial structure to be given. Any error in HSE06's gap passes into these energies. Stiff modes rule the phonons' mean energy, and far softer ones the atoms' motion, so a Huang–Rhys factor made from that energy couldn't be trusted. The hole is taken from its band's edge, though by this method it first traps itself in this crystal, by perhaps 0.18 eV, which would lower the zero-phonon line by as much. In our tests in GaN, this method's emission peaks were 0.15 to 0.9 eV too low.", "With the Fermi level less than 0.05 eV above the valence-band top its energy is below zero, so it would form until it had pushed the Fermi level back. No growth is in equilibrium with so unstable a crystal. Its own atoms' chemical potentials are on average 0.32 eV higher than those that are used, and one element's may be many times that, which would shift the formation energies, but not the levels. The supercell's shape and volume were held, and the strain around this F reaches its images, so the formation energies may be too high or too low.", "Only the nearest neighbours are listed, so longer bonds may be left out. HSE06 often makes so wide a gap too narrow, by a few tenths of an eV or, in the widest, by over 2 eV, so levels may lie further from one edge or both than is given, and one just inside the true gap may be missed. The edges' error also passes into the formation energies of charged states, and of those with a shallow or localised carrier.", "The remaining notes are on the crystal's structure and ground state.", "Its volume ends 6% smaller than in the measured structure from which it began. The calculation leaves out thermal and zero-point expansion."]}, "run_times": {"this_property": ["Our DFT code, r²SCAN single point, 2 runs (68 atoms): 25 s (18 k-points) and 53 s (63 k-points) on 16 vCPUs (Intel Xeon).", "Our DFT code, r²SCAN single point with band energies, 3 runs (68 atoms): from 22 s (18 k-points, bands at 12 k-points) to 48 s (18 k-points, bands at 52 k-points) on 16 vCPUs (Intel Xeon), summing to 98 s.", "Our DFT code, HSE06 single point with band energies (68 atoms, 18 k-points, bands at 1 k-point): 4.3 min on 32 vCPUs (Intel Xeon).", "Our DFT code, r²SCAN DFPT Γ-point phonons, permittivity and Born charges with their ground state (68 atoms, 30 k-points, further k-points of its own for the field's response): 17 min on 16 vCPUs (Intel Xeon).", "pydefect, finite-size charge corrections, 13 runs: 2 to 4 s each on 4 vCPUs (AMD EPYC), summing to 33 s.", "Our DFT code, r²SCAN+rVV10 single point, 4 runs (136 atoms, 1 k-point): from 67 s (charged cell) to 1.9 min on 4 vCPUs (Intel Xeon), summing to 5.8 min.", "Our DFT code, r²SCAN+rVV10 single point with band energies (68 atoms, 30 k-points, bands at 4 k-points): 80 s on 4 vCPUs (Intel Xeon).", "Its runs, timed or not, include those on the perfect crystal, and any on an element, but not those behind its hull of competing phases."]}}